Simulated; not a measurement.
{"formula": "Al5C3N", "space_group": "P6_3mc", "property": "point defect", "of": {"defect": "C vacancy", "site": ["C", "2b", "1/3", "2/3", 0.9817]}, "method": {"name": "HSE06 supercell at one k-point, with the atoms held where r²SCAN left them after a search in PBEsol, and corrected for its size", "program": "VASP 6.6.1, with our DFT code for the band gap and the permittivities, and pydefect 0.10.1 for the correction", "known_error": "Seven anion vacancies' levels were 0.5 eV from measured ones on average."}, "notes": ["Charges from +4 to 0 were calculated, in a supercell of 126 atoms whose images lie 8.7 Å apart. There, at one mean-value k-point, away from Γ, VASP relaxed twelve defect structures with PBEsol, and then, with r²SCAN, the best at each charge that the defect held. A relaxation stops, often at its first step in the second functional, once it is predicted to gain under 4 meV more in the first or 8 meV in the second, and that gain is counted. One that runs out of steps may have up to 50 meV left. The size correction (after Kumagai and Oba) uses a static permittivity of 13.8 to 14.4 by axis. Of three sites it is on the one that is lowest at a charge of +4, by 0.27 and 3.14 eV in PBEsol. Its other charges were started only there, and on another site its levels may differ.", "The remaining notes are on the crystal's structure and ground state.", "A real form can lie above another if it is made at high pressure or temperature. DFT can also misrank two forms, as r²SCAN puts rutile above anatase, and hcp Co above bcc.", "The gap in r²SCAN is typically 20 to 30% too narrow, by our tests."], "caution": "Some of these results are doubtful; see the notes after them.", "structure": {"cell": {"a": 3.289, "c": 21.682}, "sites": [["Al", "2a", 0, 0, 0], ["Al", "2a", 0, 0, 0.1883], ["Al", "2b", "1/3", "2/3", 0.0846], ["Al", "2b", "1/3", "2/3", 0.3028], ["Al", "2b", "1/3", "2/3", 0.8946], ["C", "2a", 0, 0, 0.0985], ["C", "2a", 0, 0, 0.3455], ["C", "2b", "1/3", "2/3", 0.9817], ["N", "2b", "1/3", "2/3", 0.218]], "relaxed_in": "r²SCAN", "starting_structure": "a measured one from the Crystallography Open Database"}, "values": {"host_band_gap_eV": 1.63, "stable_charges": [2, 1, 0], "further_charges_may_be_stable": true, "transition_levels": [{"charges": "+2/+1", "above_valence_band_eV": 1.28, "below_conduction_band_eV": 0.35}, {"charges": "+1/0", "above_valence_band_eV": 1.4, "below_conduction_band_eV": 0.23}]}, "ground_state": {"method": "r²SCAN", "program": "our DFT code", "energy_above_hull_meV_per_atom": 55, "magnetic_order": "none"}, "notes_on_the_results": {"notes": ["VASP then ran HSE06 on three of the defect's structures and on the perfect cell, with the atoms held. Those are the states that were stable in r²SCAN or might become so, and the hybrid hasn't tested any other charge. The valence-band top is the perfect cell's highest level, moved by r²SCAN's step from its k-point to the true top, and the gap of 1.6 eV is HSE06's by our DFT code.", "As the Fermi level rises through the gap, the defect's charge goes from +2 to +1, then 0. (+2/+1) lies 1.28 eV above the valence-band top and 0.35 eV below the conduction-band bottom. (+1/0) lies 1.40 eV above the valence-band top and 0.23 eV below the conduction-band bottom. No negative state was found to be stable in the gap.", "Counting from the valence-band top, the study from r²SCAN's energies, in the same gap, has (+2/+1) at 1.33 eV; (+1/0) at 1.57 eV.", "At a charge of +2, its 5 nearest Al (at first 1.89 to 2.23 Å away) move by up to 0.5 Å outwards. At a charge of +1, with one unpaired electron, its 5 nearest Al (at first 1.89 to 2.23 Å away) move by up to 0.3 Å outwards and 0.1 Å inwards. At a charge of 0, its 5 nearest Al (at first 1.89 to 2.23 Å away) move by up to 0.2 Å outwards and 0.2 Å inwards.", "No run was made at a negative charge, since the search stops where PBEsol shows no level of the defect's own for more electrons, so such a state isn't ruled out. Not every starting structure settled in the search for a distortion that traps an electron at a charge of +2, so a lower state at a charge of +1 may have been missed.", "The charge +1 is stable by only 0.06 eV, which is within this method's error, so it may not be stable at all.", "The remaining notes are on the crystal's structure and ground state.", "Another structure of this formula, one from the Materials Project in space group P6_3/mmc, lies 9 meV per atom below the crystal."]}, "run_times": {"this_property": ["Our DFT code, r²SCAN single point (18 atoms, 98 k-points): 10 s on 4 vCPUs (AMD EPYC).", "Our DFT code, HSE06 single point (18 atoms, 128 k-points): 36 s on 16 vCPUs (AMD EPYC).", "Our DFT code, r²SCAN single point with band energies (18 atoms, 162 k-points, bands at 4 k-points): 32 s on 4 vCPUs (Intel Xeon).", "Our DFT code, r²SCAN DFPT Γ-point phonons, permittivity and Born charges with their ground state (18 atoms, 128 k-points, further k-points of its own for the field's response): 39 s on 16 vCPUs (AMD EPYC).", "pydefect, finite-size charge corrections, 21 runs: 3 to 8 s each on 4 vCPUs, summing to 73 s.", "Its runs, timed or not, include those on the perfect crystal, and the semilocal search for the defect's structures."]}}